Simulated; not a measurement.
{"formula": "Cs2KNaSe2", "space_group": "Ibam", "property": "effective masses", "method": {"name": "r²SCAN+rVV10 without spin–orbit coupling or phonons, as the bare bands' conductivity masses, averaged over each edge's carriers at 300 K", "program": "The DFT code and BoltzTraP2 26.3.1", "known_error": "We have no test on bands as narrow as its holes', whose masses depend strongly on the functional, and whose real carriers often hop as small polarons, while in our tests the electrons' masses of 12 semiconductors were 8% off HSE06's."}, "notes": ["A carrier's mass is the harmonic mean over directions.", "The distance to the next band is the least at one k-point, among the states within 0.1 eV of the edge.", "Coordinates of k are in the reciprocal axes of the conventional cell.", "The remaining notes are on the crystal's structure and ground state.", "The gap in r²SCAN+rVV10 is typically 20 to 30% too narrow, by our tests."], "structure": {"cell": {"a": 7.313, "b": 16.366, "c": 7.18}, "sites": [["Cs", "8j", 0.2473, 0.3234, 0], ["K", "4a", 0, 0, 0.25], ["Na", "4b", 0.5, 0, 0.25], ["Se", "8j", 0.2251, 0.6048, 0]], "relaxed_in": "r²SCAN+rVV10", "starting_structure": "a calculated one from the Alexandria database"}, "values": {"electron_mass_mₑ": 0.29, "electron_masses_by_direction_mₑ": {"along a": 0.28, "along b": 0.28, "along c": 0.29}, "electron_density_of_states_mass_mₑ": 0.28, "effective_density_of_conduction_states_at_300_K_per_cm3": 3.7e+18, "conduction_bottom_at": "Γ", "distance_to_the_next_conduction_band_eV": 0.31, "hole_mass_mₑ": 3.1, "hole_masses_by_direction_mₑ": {"along c": 1.4, "along a": 5.4, "along b": 11}, "hole_density_of_states_mass_mₑ": 5.9, "effective_density_of_valence_states_at_300_K_per_cm3": 3.6e+20, "valence_top_at": "zone-boundary point k = (0, 1, 0)", "distance_to_the_next_valence_band_eV": 0.0}, "ground_state": {"method": "r²SCAN+rVV10", "program": "dft", "energy_above_hull_meV_per_atom": 21, "magnetic_order": "none"}, "run_times": {"this_property": ["r²SCAN+rVV10 single point with band energies, 6 runs (12 atoms, 32 k-points): from 7 s (bands at 30 k-points) to 48 s (bands at 320 k-points) on 16 vCPUs, summing to 2.9 min.", "r²SCAN+rVV10 single point with band energies (12 atoms, 32 k-points, bands at 1 k-point): 26 s on 4 vCPUs (Intel Xeon).", "BoltzTraP2, band interpolation and Boltzmann transport (12 atoms, 10 bands, 487 irreducible k-points): 11 s on 4 vCPUs (Intel Xeon).", "Together these used 49 vCPU-minutes."]}}